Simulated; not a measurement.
{"material": "amorphous Si₅₆Sr₂₃Al₁₅B₆ oxide", "family": "silicate glasses and oxynitrides", "design": {"base": "Si", "second": "B", "second_percent": 6, "third": "Sr", "third_percent": 23, "fourth": "Al", "fourth_percent": 15, "nitrogen": 0}, "nominal_atomic_percent": {"Al": 5.63, "B": 2.25, "O": 62.48, "Si": 21.01, "Sr": 8.63}, "method": "One cell of this glass, which learned potentials quenched from the melt and DFT then relaxed. One cell's values scatter about the glass's. Springs kept the hot anions from pairing. So fast a quench leaves more disorder than a real glass has, and the composition may really crystallise or unmix. VASP then calculated the cells in r²SCAN+rVV10 at one k-point, without spin. A cell counts as relaxed if no force is over 0.15 eV/Å. A learned potential proposes how the ions follow a strain or a field, and directions in which it slides are pinned. That can leave one cell's modulus a fifth too high. The moduli are Voigt's averages, an upper bound. Neighbours are counted within 1.32 times the cation's usual distance to its three nearest anions, and their means are over the cations. The mean bond length averages each kind of bond's median. The formation energy is from the elements' crystals and molecules, whose runs had their own cutoff and k-meshes, with no correction. The electrons' responses are plain r²SCAN's. The spectrum is of independent electrons on a finer mesh, with the empty bands raised by HSE06's shift. Tauc's line is fitted where α is 30,000 to 200,000 per cm, and no gap is given where it ends well below the cells' lowest transitions. The index is at 633 nm, from ε∞ in a finite field, with that spectrum's dispersion.", "check_against_measurements": {"summary": "Against measurements on dense films and bulk glasses of oxides and oxynitrides, this method's mean error, and its root-mean-square error in a change, were: density 1% low and 5% (45 cases); Young's modulus 18% low and 21% (29 cases); index 1% high and 3% (34 cases); dielectric constant κ 3% low and 37% (76 cases); Tauc gap 13% low and 23% (31 cases, and 1 with no value). Over amorphous materials of all sorts, they were 1% high and 2% for 50 bond lengths, and 1% high and 13% for 53 coordination numbers. No formation energy or thermal conductivity was compared.", "properties": {"density": {"bar": "met", "least_change_taken_as_resolved": "12%"}, "Young's modulus": {"bar": "missed, with an error in a change of 21% (23% among films), against a bar of 11% and 64% for predicting no change", "least_change_taken_as_resolved": "26%"}, "refractive index": {"bar": "missed, with an error in a change of 4.1% among films, against a bar of 3.5% and 19% for predicting no change", "least_change_taken_as_resolved": "7%"}, "dielectric constant κ": {"bar": "missed, with an error in a change of 37% (45% among films), against a bar of 15% and 90% for predicting no change", "least_change_taken_as_resolved": "57%"}, "Tauc gap": {"bar": "missed, with an error in a change of 23%, against a bar of 9% and 39% for predicting no change", "least_change_taken_as_resolved": "26%"}, "mean bond length": {"bar": "missed, with an error in a change of 2.7% among films, against a bar of 2% and 22% for predicting no change", "least_change_taken_as_resolved": "4%"}, "mean coordination number": {"bar": "missed, with an error in a change of 13% (15% among films), against a bar of 10% and 69% for predicting no change", "least_change_taken_as_resolved": "17%"}}}, "atoms_in_the_cell": {"Al": 6, "B": 2, "O": 63, "Si": 21, "Sr": 9}, "density_g_per_cm3": 3.005, "youngs_modulus_gpa": 62.304, "mean_coordination": 4.632, "mean_bond_length_angstrom": 1.992, "formation_energy_ev_per_atom": -3.123, "static_dielectric_constant": 7.147, "refractive_index": 1.575, "tauc_gap_ev": 6.463, "bulk_modulus_gpa": 46.314, "shear_modulus_gpa": 24.418, "electronic_dielectric_constant": 2.446, "hse06_gap_between_levels_at_gamma_ev": 5.343, "failures": [], "structure_from_the_learned_potential": {"cubic_cell_side_angstrom": 11.268, "positions_angstrom": {"Al": [[5.218, 1.847, 2.954], [5.018, 8.76, 1.3], [9.255, 9.393, 9.922], [9.437, 0.227, 7.761], [9.8, 10.827, 1.484], [6.102, 8.466, 7.07]], "B": [[2.469, 10.673, 7.5], [10.046, 7.119, 4.508]], "O": [[2.19, 0.083, 0.846], [7.69, 7.82, 6.846], [7.771, 0.701, 8.098], [5.49, 5.743, 6.885], [3.871, 1.866, 1.872], [5.568, 10.97, 9.069], [9.086, 5.269, 11.265], [7.118, 5.465, 2.152], [4.332, 4.814, 9.631], [6.258, 4.012, 11.259], [4.066, 1.141, 10.571], [2.562, 6.541, 2.657], [2.222, 7.458, 0.083], [10.044, 0.357, 6.118], [1.163, 9.397, 2.189], [6.762, 6.151, 9.637], [4.402, 9.873, 11.216], [5.301, 1.351, 7.155], [6.674, 9.437, 1.628], [4.315, 5.759, 4.452], [9.309, 6.472, 3.658], [6.231, 10.203, 6.688], [11.049, 8.096, 4.171], [3.751, 9.819, 2.453], [0.186, 7.044, 1.752], [10.395, 8.135, 10.436], [7.682, 8.641, 10.129], [6.296, 3.104, 2.491], [2.262, 11.053, 8.678], [2.891, 6.249, 6.652], [0.872, 7.87, 8.533], [9.016, 2.247, 4.381], [10.935, 3.398, 0.098], [0.37, 1.904, 4.66], [9.858, 9.162, 2.067], [8.075, 5.226, 6.707], [2.13, 2.58, 11.233], [9.803, 10.722, 10.983], [10.944, 0.575, 2.294], [2.0, 0.348, 3.416], [5.445, 8.163, 8.67], [9.79, 3.793, 9.122], [6.31, 3.463, 5.953], [10.358, 1.386, 8.711], [0.143, 5.696, 9.932], [6.386, 0.404, 0.185], [10.293, 2.983, 6.583], [6.537, 3.887, 8.564], [4.546, 5.016, 1.892], [1.03, 3.309, 8.132], [2.539, 10.221, 6.325], [9.633, 6.75, 8.353], [1.101, 2.765, 2.35], [4.732, 1.747, 4.62], [8.323, 0.394, 1.736], [5.502, 7.563, 0.03], [10.021, 6.958, 5.909], [4.976, 7.598, 2.651], [5.97, 0.288, 2.892], [4.863, 7.988, 5.893], [3.658, 3.241, 6.527], [9.752, 9.88, 8.3], [1.579, 4.961, 0.914]], "Si": [[10.253, 4.645, 10.463], [6.058, 4.445, 1.588], [4.163, 6.262, 2.887], [11.19, 8.417, 2.557], [6.355, 7.717, 9.953], [8.787, 6.691, 6.99], [6.862, 11.025, 1.669], [0.73, 1.384, 3.159], [3.103, 1.433, 0.581], [10.764, 2.864, 8.164], [1.688, 6.54, 1.271], [5.11, 11.13, 10.583], [10.928, 7.115, 9.287], [5.913, 4.774, 9.846], [10.13, 1.83, 5.385], [6.289, 0.182, 7.716], [1.086, 3.456, 0.88], [4.311, 6.44, 5.945], [6.604, 4.598, 7.099], [2.346, 10.506, 2.27], [4.958, 2.485, 6.014]], "Sr": [[0.094, 9.117, 6.524], [1.628, 4.241, 5.913], [8.02, 4.313, 4.05], [1.213, 9.61, 10.544], [8.533, 1.797, 10.622], [8.37, 7.184, 1.243], [4.662, 10.232, 4.665], [3.234, 2.753, 8.866], [3.194, 6.843, 9.158]]}}, "structure_relaxed_by_dft": {"cubic_cell_side_angstrom": 11.24, "positions_angstrom": {"Al": [[5.19, 1.842, 2.948], [4.998, 8.735, 1.295], [9.23, 9.372, 9.91], [9.431, 0.219, 7.754], [9.773, 10.81, 1.488], [6.086, 8.449, 7.043]], "B": [[2.498, 10.655, 7.487], [10.02, 7.101, 4.499]], "O": [[2.18, 0.088, 0.836], [7.672, 7.801, 6.842], [7.765, 0.699, 8.081], [5.482, 5.714, 6.87], [3.849, 1.872, 1.865], [5.558, 10.928, 9.035], [9.031, 5.266, 11.236], [7.081, 5.46, 2.15], [4.32, 4.8, 9.603], [6.248, 3.994, 11.226], [4.063, 1.145, 10.537], [2.557, 6.544, 2.658], [2.216, 7.459, 0.085], [10.036, 0.338, 6.112], [1.157, 9.371, 2.179], [6.751, 6.134, 9.595], [4.385, 9.838, 11.176], [5.289, 1.352, 7.144], [6.663, 9.412, 1.611], [4.316, 5.724, 4.439], [9.28, 6.46, 3.643], [6.224, 10.179, 6.656], [11.024, 8.081, 4.164], [3.745, 9.782, 2.426], [0.179, 7.017, 1.751], [10.368, 8.118, 10.427], [7.657, 8.626, 10.097], [6.273, 3.09, 2.478], [2.285, 11.046, 8.664], [2.882, 6.233, 6.635], [0.876, 7.857, 8.519], [8.994, 2.219, 4.359], [10.884, 3.4, 0.124], [0.379, 1.905, 4.666], [9.82, 9.146, 2.068], [8.068, 5.203, 6.69], [2.108, 2.574, 11.191], [9.772, 10.703, 10.962], [10.92, 0.566, 2.308], [2.008, 0.341, 3.416], [5.421, 8.143, 8.639], [9.752, 3.783, 9.107], [6.302, 3.441, 5.92], [10.351, 1.376, 8.706], [0.142, 5.679, 9.925], [6.371, 0.403, 0.177], [10.249, 2.965, 6.576], [6.531, 3.859, 8.541], [4.519, 5.002, 1.87], [1.024, 3.327, 8.122], [2.559, 10.192, 6.314], [9.616, 6.72, 8.343], [1.097, 2.76, 2.35], [4.704, 1.731, 4.609], [8.301, 0.414, 1.737], [5.488, 7.532, 0.031], [9.996, 6.943, 5.898], [4.974, 7.58, 2.653], [5.939, 0.284, 2.876], [4.858, 7.96, 5.864], [3.652, 3.249, 6.512], [9.747, 9.844, 8.293], [1.585, 4.953, 0.912]], "Si": [[10.208, 4.64, 10.447], [6.033, 4.432, 1.578], [4.156, 6.244, 2.88], [11.154, 8.395, 2.548], [6.335, 7.696, 9.921], [8.77, 6.67, 6.98], [6.846, 11.002, 1.66], [0.736, 1.382, 3.166], [3.091, 1.436, 0.568], [10.734, 2.86, 8.151], [1.686, 6.531, 1.271], [5.096, 11.096, 10.544], [10.904, 7.099, 9.278], [5.903, 4.755, 9.812], [10.103, 1.812, 5.377], [6.283, 0.182, 7.689], [1.077, 3.453, 0.881], [4.307, 6.414, 5.928], [6.599, 4.57, 7.072], [2.341, 10.478, 2.256], [4.941, 2.477, 5.996]], "Sr": [[0.106, 9.106, 6.498], [1.62, 4.238, 5.902], [8.008, 4.295, 4.018], [1.208, 9.605, 10.495], [8.507, 1.815, 10.606], [8.321, 7.179, 1.251], [4.654, 10.192, 4.636], [3.221, 2.749, 8.835], [3.186, 6.834, 9.135]]}}, "run_times": ["melt and quench on the learned potential PET-MAD-S 1.6 (with VASP's single points, to correct its pressure), 6 runs (99 to 101 atoms): 3,829 to 7,726 s each on 4 vCPUs (AMD EPYC, Intel Xeon).", "r²SCAN+rVV10 relaxation in VASP, 6 runs (99 to 101 atoms): 404 to 1,792 s each on 16 vCPUs (AMD EPYC, Intel Xeon).", "r²SCAN response to a field in VASP, 4 runs (99 to 101 atoms): 1,536 to 2,128 s each on 16 vCPUs (AMD EPYC, Intel Xeon).", "r²SCAN+rVV10 force constants in VASP, 4 runs (99 to 101 atoms): 672 to 988 s each on 16 vCPUs (AMD EPYC, Intel Xeon).", "r²SCAN+rVV10 elastic constants in VASP, 6 runs (99 to 101 atoms): 891 to 1,692 s each on 16 vCPUs (AMD EPYC).", "HSE06 levels in VASP, 4 runs (99 to 101 atoms): 150 to 248 s each on 16 vCPUs (AMD EPYC, Intel Xeon).", "r²SCAN optical spectrum in VASP, 4 runs (99 to 101 atoms): 408 to 1,008 s each on 16 vCPUs (AMD EPYC, Intel Xeon).", "r²SCAN response to a field in VASP (again, by damped steps, as the Born charges had missed their sum rule) (99 atoms): 2,276 s on 16 vCPUs (AMD EPYC)."]}